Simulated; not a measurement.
{"formula": "CuMn3O8", "space_group": "R-3m", "property": "one free layer's structure and bands, and the energy to peel it off the crystal", "method": {"name": "r²SCAN+U+rVV10 (U = 1.7 eV on Mn)", "program": "dft", "known_error": "Layers with moments or a Hubbard U are all but untested against measurement, and in our tests of r²SCAN+rVV10 on others its exfoliation energies lay within the wide scatter of measurements for three crystals and 35% under the one measurement for a fourth, and of gapless layers only graphene has been compared, whose work function it put 0.3 eV too low."}, "notes": ["The layer's gap and levels depend on the Hubbard U, and on the program: in our tests on three such layers, two programs' gaps differed by 0.03 to 0.5 eV.", "The layer's values leave out spin–orbit coupling.", "The free layer keeps the order of spins that it has within the crystal, and no other was tried.", "The shortest contact between the crystal's layers is O–O.", "The layer was relaxed with about 14 Å of vacuum between its images, keeping its symmetry, and wasn't tested for distortions or unstable vibrations. Its cell is converged to about 0.3% by its stress, with any steps made between relaxations in fixed cells.", "The space group and the ground state are the bulk crystal's, as are the sizes of the errors in the later notes, though their warnings about the method hold for the layer too.", "The remaining notes are on the crystal's structure and ground state.", "r²SCAN binds monovalent Cu in oxides too weakly against divalent Cu and the metal, by about 0.1 eV for each Cu atom in our test against measurement. So it makes Cu₂O unstable against CuO and Cu, though the real one is stable.", "r²SCAN+U+rVV10 can choose the wrong magnetic order, or give one to a crystal that really has none."], "caution": "Some of these results are doubtful; see the notes after them.", "structure": {"free_layer": {"layer_group_in_its_standard_setting": "p-3m1", "cell": {"a": 5.711, "b": 5.711, "gamma": 120.0}, "columns": ["element", "x", "y", "height_Å", "moment_within_its_sphere_μB"], "atoms": [["Cu", 0.0, 0.0, 0.0, -0.46], ["Mn", 0.0, 0.5, 0.0, 2.66], ["Mn", 0.5, 0.0, 0.0, 2.66], ["Mn", 0.5, 0.5, 0.0, 2.66], ["O", 0.3333, 0.6667, -0.957, -0.04], ["O", 0.3371, 0.1685, -0.953, -0.1], ["O", 0.8315, 0.1685, -0.953, -0.1], ["O", 0.8315, 0.6629, -0.953, -0.1], ["O", 0.1685, 0.3371, 0.953, -0.1], ["O", 0.1685, 0.8315, 0.953, -0.1], ["O", 0.6629, 0.8315, 0.953, -0.1], ["O", 0.6667, 0.3333, 0.957, -0.04]], "relaxed_in": "r²SCAN+U+rVV10 (U = 1.7 eV on Mn)"}, "bulk_crystal": {"cell": {"a": 5.726, "c": 13.124}, "sites": [["Cu", "3a", 0, 0, 0], ["Mn", "9e", 0.5, 0, 0], ["O", "6c", 0, 0, 0.261], ["O", "18h", 0.1648, 0.8352, 0.5944]], "relaxed_in": "r²SCAN+U+rVV10 (U = 1.7 eV on Mn)", "starting_structure": "a calculated one from the Alexandria database"}}, "values": {"exfoliation_energy_meV_per_Å2": 22.3, "exfoliation_energy_meV_per_atom": 53, "layer_band_gap_eV": 0.0, "layer_states_at_fermi_level_per_eV_per_atom": 0.15, "layer_band_overlap_eV": 0.07, "layer_gap_of_one_spin_eV": 1.22, "layer_work_function_eV": 8.29, "layer_magnetic_order": "ferrimagnetic", "layer_net_moment_μB_per_formula_unit": 8.0, "layer_thickness_between_outermost_nuclei_Å": 1.91, "layer_strain_when_freed_percent": -0.3, "layer_spacing_in_the_crystal_Å": 4.37, "shortest_contact_between_layers_Å": 2.97}, "ground_state": {"method": "r²SCAN+U+rVV10", "program": "dft", "energy_above_hull_meV_per_atom": 149, "magnetic_order": "ferrimagnetic", "kind_of_order_is_decided_in_this_method": false}, "notes_on_the_results": {"notes": ["The layer's bands overlap only slightly, and the method makes gaps too narrow, so the real layer may have one.", "The layer is a half-metal, whose Fermi level lies in the gap of one spin.", "Its electrons with a Hubbard U keep the orbitals that they fill in the crystal.", "The remaining notes are on the crystal's structure and ground state.", "The magnetic order is undecided, since the lowest states are too close to rank with confidence.", "The crystal comes out as a metal with its U, which suits insulators: a U favours moments, and an order of charges or orbitals that would open a gap can be missed."]}, "run_times": {"this_property": ["r²SCAN+U+rVV10 single point, 8 runs (12 atoms, spin-polarised): from 23 s to 76 s (both of those: 1,500 k-points) on 16 vCPUs (AMD EPYC), summing to 6.3 min.", "r²SCAN+U+rVV10 relaxation in a fixed cell, 3 runs (12 atoms, 100 k-points, spin-polarised, cell with vacuum, 4 steps): 46 to 60 s each on 16 vCPUs (AMD EPYC), summing to 2.6 min.", "r²SCAN+U+rVV10 single point with band energies, 3 runs (12 atoms, 100 k-points, spin-polarised, cell with vacuum): from 45 s (bands at 41 k-points) to 52 s (bands at 70 k-points) on 16 vCPUs (AMD EPYC), summing to 2.5 min.", "Together these used 3.0 vCPU-hours."]}}